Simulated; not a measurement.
{"material": "amorphous SiO₂/largely crystalline HfO₂ with an oxide layer of 75% Sn and 25% Li", "family": "dipole layers between amorphous silica and largely crystalline hafnia", "design": {"dopant": "Sn", "codopant": "Li", "share": 25}, "added_cations_1e14_per_cm2": {"Li": 1.81, "Sn": 5.44}, "method": "Learned potentials made this structure. NEP89 quenched the two films, and PET-MAD relaxed them, and then, with every mass set to 25 u, melted the middle of the stack at 5000 K, held it at 3200 K for 4.5 ps, cooled it to 1400 K in 9 ps and then to 100 K, and relaxed it. r²SCAN at 500 eV (PAW, Γ point, dipole correction) then relaxed it for up to 12 steps, towards 0.12 eV/Å. Atoms tagged 0 stayed where the potentials put them, and those tagged 2 moved as one body. The undoped stacks' and crystalline oxides' values were calculated beforehand in the DFT code, with the same PAW files. A threshold shift is the vacuum step of a blank, which is the same stack with a layer of HfO₂, less this stack's.", "check_against_measurements": "This method missed its check: for six elements, differences between mean shifts were 0.32 V off, where 0.25 was allowed and predicting no change gives 0.44. That supports a large change's direction, and not its size. The other quantities are unchecked. No measured shift was compared for Li. No measured shift was compared for Sn.", "limits": "There is no silicon channel, gate metal or fixed charge, and the layer was put at the interface by hand. The potentials have no explicit long-range electrostatics. PET-MAD's energies favour large dipoles more than r²SCAN's do, so it probably exaggerates differences between layers. The slab's free faces can set its gap. The melt's height is fixed by an assumed volume for each oxide, which the added thickness mostly repeats.", "note": "This is one small glass. Its step scatters from glass to glass by 0.6 to 1.2 V, depending on the layer, so only the mean of many is a prediction. A state's shares are as the DFT code divides it among the atoms, and another division would give other shares.", "zero_of_the_shifts": "The blank only adds HfO₂ to HfO₂, which should shift nothing, yet its vacuum step lies 0.26 ± 0.05 V from that of the stack with no layer, for an unknown cause. So the zero of these shifts is unsure by about that much, and those from the blank were mostly more negative than the measured ones.", "threshold_shift_of_all_cells_V": {"mean": -0.307, "standard_error": 0.076, "cells": 122, "mean_from_the_stack_with_no_layer": -0.059}, "r2SCAN": {"vacuum_step_hafnia_less_silica_eV": -1.262, "slab_gap_eV": 3.097, "highest_filled_state_shares": {"O": 0.96, "Si": 0.0, "Hf": 0.02, "Sn": 0.01, "Li": 0.0}, "lowest_empty_state_shares": {"O": 0.55, "Si": 0.04, "Hf": 0.02, "Sn": 0.38, "Li": 0.01}, "threshold_shift_V": -0.015, "largest_force_left_eV_per_angstrom": 0.767, "dopants": {"Li": {"effective_coordination_number": 2.81, "oxygen_bond_angstrom": 1.967, "share_of_its_oxygens_on_Si": 0.67, "share_of_its_oxygens_on_Hf": 0.33}, "Sn": {"effective_coordination_number": 5.07, "oxygen_bond_angstrom": 2.028, "share_of_its_oxygens_on_Si": 0.42, "share_of_its_oxygens_on_Hf": 0.5}}, "Si_O_Si_bridges": 41, "oxygens_on_one_Si": 14, "O_O_bonds": 0}, "structure_from_the_learned_potentials": {"cell_angstrom": [10.5, 10.5, 29.0], "elements": "O O O O O O Si O Si Si Si O O O O O Si Si Si O O O O O O Si Si Si O O O Si O O O O Si O O O O Si O O O O Si Si O O Si Si O O Si O O O O O Si Si Si Si O O O Si O O O Si O O Hf O O Hf Hf Hf O O O Hf O O O O Hf O O O Hf O O Hf O O O O Hf O Hf O O Hf O O O O O O Hf Hf Hf O Hf Hf O O O Hf Hf O Hf O O O Hf O Hf O O O O O O O O Hf Hf O O Hf O Sn O O O O Sn Sn Li O O O O Li Sn Sn O O O O Sn", "tags": "010001100100101110101101100111011110100001101111011100001100000110101010222211121121122122122121222111221222211122111111122211121211212121222211111111111111111111111", "positions_angstrom": [[2.609, 7.785, 8.304], [6.362, 8.017, 11.868], [5.663, 5.964, 8.521], [4.306, 8.141, 6.356], [8.296, 1.01, 6.193], [5.527, 6.943, 18.224], [8.952, 3.862, 11.518], [8.242, 5.737, 7.516], [5.286, 4.387, 8.455], [5.321, 8.053, 17.036], [10.488, 8.053, 6.47], [6.395, 3.799, 7.446], [3.248, 2.527, 11.592], [2.153, 3.563, 5.736], [5.363, 3.73, 9.91], [1.302, 9.808, 9.381], [1.934, 3.42, 11.876], [8.825, 5.439, 6.03], [1.311, 8.233, 9.104], [3.838, 4.085, 7.793], [4.962, 0.801, 10.393], [2.059, 4.503, 13.052], [0.274, 1.742, 6.026], [7.45, 4.426, 11.325], [3.192, 9.209, 14.754], [6.728, 1.001, 6.523], [0.624, 3.317, 6.27], [2.797, 10.298, 13.649], [7.765, 7.101, 9.762], [8.736, 2.422, 12.259], [6.477, 1.127, 8.151], [5.9, 0.091, 9.304], [0.768, 2.318, 12.245], [9.027, 8.334, 11.595], [5.737, 2.494, 12.194], [6.797, 8.0, 7.54], [0.606, 3.404, 9.408], [1.538, 8.068, 5.952], [9.853, 0.628, 8.22], [2.889, 5.972, 6.281], [6.051, 10.086, 6.099], [2.05, 7.82, 12.096], [1.167, 1.885, 9.506], [4.785, 4.361, 5.376], [4.089, 0.357, 12.822], [1.584, 4.19, 10.441], [4.494, 1.524, 11.763], [0.295, 0.548, 9.521], [9.567, 6.902, 5.732], [9.596, 3.598, 10.01], [9.963, 1.376, 12.271], [7.552, 8.339, 10.839], [9.976, 4.324, 5.7], [4.895, 9.647, 8.42], [7.15, 6.618, 8.333], [6.222, 2.207, 5.539], [5.056, 5.055, 12.168], [1.432, 7.535, 10.581], [7.487, 4.775, 5.267], [0.604, 3.731, 7.824], [3.409, 4.463, 6.259], [5.507, 8.925, 7.102], [6.265, 3.812, 5.825], [5.914, 3.928, 11.432], [1.805, 9.425, 12.52], [0.049, 7.833, 8.122], [9.888, 4.902, 12.303], [2.859, 7.511, 6.72], [6.739, 8.396, 16.4], [9.984, 9.557, 6.121], [9.981, 0.45, 10.923], [9.77, 0.587, 6.613], [8.846, 3.615, 21.719], [1.853, 8.866, 21.726], [7.096, 10.28, 22.204], [3.596, 1.22, 23.733], [1.669, 1.798, 18.157], [3.536, 0.743, 18.348], [1.797, 3.37, 19.623], [5.348, 2.367, 23.307], [1.869, 4.695, 18.108], [3.622, 4.814, 20.076], [3.602, 8.911, 23.684], [9.079, 10.339, 15.664], [10.434, 1.082, 16.487], [1.85, 6.144, 21.916], [7.099, 6.47, 23.728], [3.607, 7.453, 19.766], [7.098, 5.029, 22.203], [1.849, 3.616, 21.722], [6.279, 6.419, 14.653], [5.351, 3.613, 21.72], [3.598, 10.279, 22.208], [0.066, 7.437, 19.692], [8.848, 8.864, 21.722], [3.561, 5.977, 18.278], [0.1, 6.47, 23.731], [5.347, 0.892, 21.919], [7.099, 1.221, 23.729], [0.101, 4.852, 20.07], [0.112, 5.915, 18.226], [9.194, 5.799, 14.744], [8.847, 2.367, 23.304], [3.6, 3.662, 23.678], [3.952, 7.416, 16.476], [1.85, 7.615, 23.308], [1.849, 0.894, 21.918], [0.098, 1.222, 23.731], [3.6, 6.468, 23.729], [3.515, 2.25, 19.77], [0.646, 3.59, 15.396], [9.068, 7.175, 17.512], [0.098, 10.281, 22.207], [3.599, 5.029, 22.203], [8.855, 8.429, 19.442], [8.383, 1.769, 18.717], [5.187, 3.491, 19.533], [2.002, 8.202, 16.059], [7.022, 4.291, 19.983], [7.289, 7.405, 19.987], [1.912, 0.99, 14.228], [5.349, 7.616, 23.304], [1.848, 2.367, 23.306], [0.098, 8.912, 23.682], [5.555, 8.335, 19.779], [3.508, 10.034, 20.068], [5.531, 1.744, 18.366], [8.848, 0.891, 21.916], [1.915, 8.615, 19.546], [5.347, 8.864, 21.72], [7.014, 0.45, 18.022], [7.415, 0.743, 16.104], [5.349, 6.141, 21.914], [0.04, 2.343, 19.942], [7.096, 8.913, 23.679], [2.174, 9.694, 17.792], [7.098, 3.664, 23.681], [8.946, 9.849, 17.8], [0.096, 3.663, 23.678], [0.098, 5.031, 22.204], [8.849, 7.616, 23.308], [8.849, 6.143, 21.917], [0.131, 9.981, 19.939], [8.881, 3.591, 19.557], [7.101, 9.712, 10.03], [10.044, 8.769, 13.31], [4.736, 4.367, 17.809], [9.329, 4.444, 17.883], [1.411, 6.427, 15.484], [3.545, 1.68, 16.482], [0.51, 5.173, 14.177], [1.672, 2.042, 15.893], [10.13, 6.524, 11.316], [9.687, 0.322, 13.513], [1.816, 7.21, 17.954], [0.36, 9.086, 15.206], [0.761, 7.168, 12.924], [4.93, 2.901, 16.632], [5.358, 6.778, 12.983], [10.318, 0.902, 18.54], [8.449, 8.68, 14.528], [3.521, 7.371, 12.453], [7.046, 9.94, 19.879], [5.15, 9.501, 17.937], [8.01, 7.013, 15.653]]}, "structure_after_r2SCAN": {"cell_angstrom": [10.5, 10.5, 29.0], "elements": "O O O O O O Si O Si Si Si O O O O O Si Si Si O O O O O O Si Si Si O O O Si O O O O Si O O O O Si O O O O Si Si O O Si Si O O Si O O O O O Si Si Si Si O O O Si O O O Si O O Hf O O Hf Hf Hf O O O Hf O O O O Hf O O O Hf O O Hf O O O O Hf O Hf O O Hf O O O O O O Hf Hf Hf O Hf Hf O O O Hf Hf O Hf O O O Hf O Hf O O O O O O O O Hf Hf O O Hf O Sn O O O O Sn Sn Li O O O O Li Sn Sn O O O O Sn", "tags": "010001100100101110101101100111011110100001101111011100001100000110101010222211121121122122122121222111221222211122111111122211121211212121222211111111111111111111111", "positions_angstrom": [[2.609, 7.785, 8.304], [6.329, 8.001, 11.824], [5.663, 5.964, 8.521], [4.306, 8.141, 6.356], [8.296, 1.01, 6.193], [5.138, 7.112, 17.844], [8.88, 3.908, 11.402], [8.242, 5.737, 7.516], [5.286, 4.387, 8.455], [4.85, 8.211, 16.661], [10.488, 8.053, 6.47], [6.395, 3.799, 7.446], [3.187, 2.631, 11.606], [2.153, 3.563, 5.736], [5.341, 3.677, 9.876], [1.347, 9.845, 9.313], [1.858, 3.524, 11.866], [8.825, 5.439, 6.03], [1.306, 8.265, 9.077], [3.838, 4.085, 7.793], [4.913, 0.841, 10.394], [1.916, 4.61, 13.054], [0.274, 1.742, 6.026], [7.377, 4.484, 11.258], [2.875, 9.366, 14.67], [6.728, 1.001, 6.523], [0.624, 3.317, 6.27], [2.595, 10.443, 13.52], [7.763, 7.105, 9.748], [8.66, 2.48, 12.149], [6.477, 1.127, 8.151], [5.859, 0.124, 9.306], [0.654, 2.437, 12.128], [8.986, 8.364, 11.495], [5.677, 2.545, 12.193], [6.797, 8.0, 7.54], [0.595, 3.425, 9.398], [1.538, 8.068, 5.952], [9.853, 0.628, 8.22], [2.889, 5.972, 6.281], [6.051, 10.086, 6.099], [1.961, 7.98, 12.03], [1.198, 1.92, 9.482], [4.785, 4.361, 5.376], [3.984, 0.477, 12.838], [1.54, 4.268, 10.412], [4.42, 1.597, 11.752], [0.332, 0.578, 9.484], [9.567, 6.902, 5.732], [9.555, 3.62, 9.925], [9.892, 1.426, 12.167], [7.499, 8.357, 10.788], [9.976, 4.324, 5.7], [4.895, 9.647, 8.42], [7.15, 6.618, 8.333], [6.222, 2.207, 5.539], [4.937, 5.084, 12.038], [1.312, 7.579, 10.555], [7.487, 4.775, 5.267], [0.604, 3.731, 7.824], [3.409, 4.463, 6.259], [5.507, 8.925, 7.102], [6.265, 3.812, 5.825], [5.858, 3.949, 11.388], [1.77, 9.582, 12.322], [0.049, 7.833, 8.122], [9.789, 5.014, 12.138], [2.859, 7.511, 6.72], [6.24, 8.628, 16.02], [9.984, 9.557, 6.121], [9.966, 0.497, 10.836], [9.77, 0.587, 6.613], [8.434, 3.76, 21.342], [1.441, 9.011, 21.349], [6.684, 10.424, 21.828], [3.184, 1.365, 23.356], [1.253, 1.887, 17.845], [3.15, 0.904, 18.01], [1.379, 3.505, 19.262], [4.936, 2.512, 22.93], [1.541, 4.769, 17.717], [3.238, 4.936, 19.719], [3.189, 9.056, 23.308], [8.648, 10.623, 15.285], [10.021, 1.293, 16.172], [1.437, 6.289, 21.54], [6.687, 6.615, 23.352], [3.264, 7.593, 19.483], [6.685, 5.174, 21.826], [1.436, 3.761, 21.345], [6.014, 6.373, 14.542], [4.939, 3.758, 21.343], [3.185, 10.424, 21.831], [-0.339, 7.576, 19.23], [8.435, 9.009, 21.346], [3.226, 6.084, 17.982], [-0.313, 6.615, 23.354], [4.934, 1.037, 21.542], [6.686, 1.366, 23.352], [-0.274, 4.988, 19.658], [-0.212, 6.049, 17.675], [8.998, 6.58, 14.093], [8.435, 2.512, 22.927], [3.187, 3.806, 23.302], [3.535, 7.444, 16.103], [1.438, 7.76, 22.932], [1.436, 1.038, 21.541], [-0.315, 1.366, 23.354], [3.188, 6.613, 23.352], [3.111, 2.397, 19.413], [0.155, 3.703, 15.053], [8.618, 7.314, 17.146], [-0.314, 10.426, 21.83], [3.186, 5.174, 21.826], [8.464, 8.564, 19.082], [7.941, 1.937, 18.355], [4.812, 3.603, 19.175], [1.62, 8.374, 15.911], [6.63, 4.447, 19.612], [6.899, 7.534, 19.626], [1.643, 1.112, 14.039], [4.937, 7.761, 22.928], [1.436, 2.512, 22.93], [-0.315, 9.057, 23.305], [5.176, 8.468, 19.42], [3.061, 10.196, 19.707], [5.126, 1.861, 18.047], [8.436, 1.036, 21.54], [1.536, 8.733, 19.243], [4.934, 9.009, 21.343], [6.595, 0.587, 17.645], [6.983, 0.983, 15.744], [4.937, 6.286, 21.537], [-0.398, 2.488, 19.568], [6.683, 9.057, 23.302], [1.757, 9.797, 17.44], [6.686, 3.808, 23.304], [8.512, 10.013, 17.43], [-0.317, 3.808, 23.301], [-0.314, 5.176, 21.827], [8.436, 7.761, 22.931], [8.437, 6.288, 21.54], [-0.294, 10.12, 19.583], [8.492, 3.786, 19.152], [7.052, 9.738, 10.026], [9.696, 8.605, 13.33], [4.421, 4.509, 17.47], [8.953, 4.598, 17.442], [0.699, 6.463, 15.659], [3.149, 1.943, 16.193], [0.23, 5.36, 13.989], [1.265, 2.23, 15.631], [10.01, 6.623, 11.084], [9.522, 0.357, 13.342], [1.541, 7.326, 17.739], [-0.038, 9.171, 15.104], [0.787, 7.311, 12.975], [4.577, 3.121, 16.212], [5.197, 6.807, 12.84], [9.867, 1.043, 18.2], [7.978, 8.962, 14.288], [3.438, 7.493, 12.322], [6.626, 10.075, 19.498], [4.654, 9.645, 17.576], [7.607, 7.266, 15.396]]}, "run_times": ["melt and quench of 2 cells with the learned potential PET-MAD, 64 runs (165 atoms): 2,043 to 7,352 s each on 4 vCPUs (AMD EPYC, Intel Xeon).", "r²SCAN relaxation, 126 runs (165 atoms): 115 to 735 s each on 16 vCPUs (AMD EPYC, Intel Xeon).", "HSE06 single point, 3 runs (165 atoms): 440 to 572 s each on 16 vCPUs (AMD EPYC)."]}